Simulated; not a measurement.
{"formula": "Mg2Rh9Zn", "space_group": "P4/mmm", "property": "Bader charges", "method": {"name": "r²SCAN, with Bader's analysis of the density", "program": "our DFT code", "known_error": "In our tests on over 100 crystals, our DFT code's and VASP's mean charges of an element differed by 0.01 e in the median, and by about 0.3 e at most, in perchlorates, where our DFT code's match a calculation with all the electrons."}, "notes": ["Sites are numbered by element in the order of the structure's list, and are given only where an element's atoms differ by 0.05 e or more.", "A Bader charge is not an oxidation state: in a salt it's usually smaller, and in an alloy it also counts how the atoms share the space.", "Our own script averages the atoms' charges, and gives any maximum of the density on a bond between two like atoms of a non-metal or metalloid to those atoms.", "Electrons between the atoms, as in an electride, count as an atom's unless the density has a maximum there."], "values": {"mean_charges_e": {"Mg": 1.62, "Rh": -0.42, "Zn": 0.56}, "charges_of_unlike_sites_e": {"Rh1": -0.18, "Rh2": -0.53, "Rh3": -0.55, "Rh4": -0.36}, "mean_basin_volumes_Å3": {"Mg": 4.8, "Rh": 16.5, "Zn": 10.2}}, "structure": {"cell": {"a": 3.822, "c": 11.515}, "sites": [["Mg", "2g", 0, 0, 0.332], ["Rh", "1c", 0.5, 0.5, 0], ["Rh", "2e", 0, 0.5, 0.5], ["Rh", "2h", 0.5, 0.5, 0.3313], ["Rh", "4i", 0, 0.5, 0.1625], ["Zn", "1a", 0, 0, 0]], "relaxed_in": "r²SCAN", "starting_structure": "a calculated one from the Alexandria database"}, "ground_state": {"method": "r²SCAN", "program": "our DFT code", "energy_above_hull_meV_per_atom": 85, "magnetic_order": "none"}, "run_times": {"this_property": ["Our DFT code, r²SCAN single point with Bader charges (12 atoms, 486 k-points): 47 s on 4 vCPUs (Intel Xeon)."]}}